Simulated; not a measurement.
{"formula": "Y4BBr6", "space_group": "Pbam", "property": "band gap", "method": {"name": "HSE06, without phonons or spin–orbit coupling", "program": "dft", "known_error": "In our tests HSE06 closed several narrow gaps, of up to 0.3 eV, and an optical one of 0.75 eV. A zero can also be false where the real crystal has a lower symmetry."}, "notes": ["The calculation keeps the crystal's symmetry, so it could miss a gap that needs orbitals or charges to order, or atoms to pair."], "caution": "The crystal's structure or ground state is in some doubt; see the notes after the results.", "structure": {"cell": {"a": 12.898, "b": 13.478, "c": 3.936}, "sites": [["Y", "4g", 0.1217, 0.1481, 0], ["Y", "4h", 0.1057, 0.9205, 0.5], ["B", "2a", 0, 0, 0], ["Br", "4g", 0.2402, 0.8236, 0], ["Br", "4h", 0.0126, 0.2635, 0.5], ["Br", "4h", 0.2354, 0.5743, 0.5]], "relaxed_in": "r²SCAN+rVV10", "starting_structure": "a guess, made by putting other elements into another crystal's structure, and relaxing or resizing it with learned potentials"}, "values": {"band_gap_eV": 0.0}, "ground_state": {"method": "r²SCAN+rVV10", "program": "dft", "energy_above_hull_meV_per_atom": 6, "band_gap_eV": 0.0, "magnetic_order": "none"}, "notes_on_the_results": {"notes": ["The remaining notes are on the crystal's structure and ground state.", "The crystal lies 6 meV per atom above another structure of this formula, a measured one (COD 8103478) in space group C2/c."]}, "run_times": {"this_property": ["HSE06 single point with band energies (22 atoms, 12 k-points, bands at 10 k-points): 42 s on 32 vCPUs (Intel Xeon)."]}}